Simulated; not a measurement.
{"formula": "Mn2Sn", "space_group": "P6_3/mmc", "property": "optical response and colour of a metal", "method": {"name": "r²SCAN", "program": "dft", "known_error": "In our tests on 21 metals, its reflectance near 633 nm missed the measured one by 4 percentage points in the median, but by 19 to 28 in copper, TiN and AuAl₂, and in an earlier test by 38 in VN."}, "notes": ["The spectrum is that of independent particles, without local fields or spin–orbit coupling. The free electrons' damping isn't calculated, but taken as 0.1 eV. The transitions between bands are smeared by 0.1 eV, and their lifetimes, which would smooth peaks and dips, are left out.", "A reflectance is a flat surface's at normal incidence, and the colour is that of its mirror reflection in daylight. They and ε are means over polarisations. The film is free-standing and has that mean ε, and the sunlight is AM1.5G. The sphere is far smaller than the wavelength, and a value for a range is a mean over photon energy.", "These are the figures of the magnetic order that is given, and can change much with that order. The plasma energy and colour can be far off if the moments are false. Its magnetic order, with its orbitals, has less symmetry than the structure, and so adds to any difference between polarisations. Domains, or warmth, would average that part out.", "The lowest plasmon is taken as the first energy at which ε₁ rises through zero with an ε₂ under 2, or under 5 if that zero is sharp. The strongest peak of energy loss can lie far higher. Over 8 eV ε₁ often grazes zero, so the plasmon can be many eV wide, and another zero could have counted. Its energy hasn't been tested against measurement.", "The remaining notes are on the crystal's structure and ground state.", "r²SCAN can give a metal moments that are too large, or that the real one lacks, and can choose the wrong order.", "r²SCAN's large moments on Mn made several metals' volumes over 5% too large in our tests."], "caution": "The crystal's structure or ground state is in some doubt; see the notes after the results.", "structure": {"cell": {"a": 4.675, "c": 5.625}, "sites": [["Mn", "2a", 0, 0, 0], ["Mn", "2c", "1/3", "2/3", 0.25], ["Sn", "2d", "1/3", "2/3", 0.75]], "relaxed_in": "r²SCAN", "starting_structure": "a calculated one from the Alexandria database"}, "values": {"unscreened_plasma_energy_of_free_electrons_eV": 3.04, "polarisation_of_plasmon_and_onset": "along c", "lowest_plasmon_eV": 15.45, "interband_onset_eV": null, "reflectance_percent": {"450 nm": 45, "550 nm": 51, "633 nm": 56, "650 nm": 57}, "permittivity_at_633_nm": {"ε1": -3.0, "ε2": 19}, "interband_ε2": {"0.5 eV": 43, "0.75 eV": 40, "1 eV": 38, "1.25 eV": 33, "1.5 eV": 33, "2 eV": 18, "3 eV": 14, "5 eV": 8.8}, "plasmonic_quality_−ε1/ε2_at_633_nm": 0.16, "colour_CIELAB": {"L*": 77, "a*": 3, "b*": 5, "C*": 6}, "sunlight_absorbed_by_an_opaque_piece_percent": 44, "daylight_through_a_10_nm_film_percent": 27, "width_of_hyperbolic_range_eV": null, "absorption_of_a_small_sphere_in_water_um2_per_um3": {"400 to 700 nm": 16, "700 to 1350 nm": 4.5}, "mean_interband_ε2_from_800_to_2500_nm": 37}, "ground_state": {"method": "r²SCAN", "program": "dft", "energy_above_hull_meV_per_atom": 45, "magnetic_order": "antiferromagnetic"}, "notes_on_the_results": {"notes": ["The free electrons' plasma energy is 3.04 eV (2.9 across c and 3.3 along c). The plasmon is given for light polarised along c, where the crystal conducts best. That polarisation's ε₁ first rises through zero at 0.63 eV, but with an ε₂ of 36 that is too damped to count as a plasmon. The lowest zero that is sharp, or has little loss, is the plasmon at 15.45 eV.", "For light polarised along c, the ε₂ of the transitions between bands is already over 1 at 0.3 eV, the lowest energy that is looked at, so no onset is given. A clear window, in which it stays under 1 just above the plasmon, is looked for only where the plasmon lies under 5 eV.", "At 633 nm, depending on the polarisation, the reflectance runs from 53 to 59%, a contrast of 6 points.", "The absorption of a small sphere of it in water has no strong, clear peak between 0.5 and 5 eV, but rises to 60 μm² per μm³ by 5 eV. The sphere's plasmon needs ε₁ near −3.5 and a small ε₂.", "From 2.08 eV to 2.85 eV, ε₁ is negative for one polarisation and positive for another, and that is the widest of several such stretches. But to count as hyperbolic it has to be larger in size than ε₂ in both, and no such range is 0.05 eV wide. Within that stretch it comes nearest at 2.33 eV, where ε is −0.05 + 14i across c and −1.2 + 17i along c.", "The order of its spins splits polarisations that the structure makes alike, so its contrast between polarisations and any hyperbolic range may owe something to that order, and aren't given as values.", "The remaining notes are on the crystal's structure and ground state.", "In its magnetic order, a distortion shifts atoms by up to 0.02 Å, which is averaged out in the structure that is given."]}, "run_times": {"this_property": ["r²SCAN single point with independent-particle optics (12 atoms, 420 k-points, 210-point k-mesh for the optics, 193 bands, k·p interpolation between the k-points, spin-polarised): 71 s on 16 vCPUs (AMD EPYC)."]}}